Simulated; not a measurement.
{"formula": "ZnInGaO4", "space_group": "Cmcm", "property": "core-level shift in X-ray photoemission", "of": {"line": "O 1s", "reference": "IrO₂, in space group 136"}, "method": {"name": "r²SCAN without spin–orbit coupling, with a core electron taken out of one atom in a supercell of 56 atoms, and the valence electrons relaxed (ΔSCF). Our own script subtracts the reference crystal's result", "program": "VASP 6.6.1, with our DFT code and pydefect 0.10.1 for a charged supercell's images", "known_error": "In our tests on 16 lines of oxides with a gap, 11 shifts were 0.4 to 1.5 eV above the measured ones, by 1.1 on average, and the others, which were Ti's and those of the narrow-gap Bi₂O₂Se, were up to 0.8 below them."}, "notes": ["The hole leaves the supercell charged. The screening part includes a correction of +0.57 eV for its periodic images, with the electrons' permittivity of 4.0 to 4.2 that our DFT code gives in r²SCAN.", "Counted from the valence band's top, as the known error's measurements of such crystals are too, a shift tells as much of that top as of the atom's charge. Counted from the Fermi level, as most spectra are, the line would lie higher by up to that top's real distance from the conduction band. The top is r²SCAN's, whose error differs between kinds of state, so a small shift between two crystals with unlike tops may be the functional's.", "The sites of O are numbered as the structure lists them, and a value without a site is the mean over its atoms.", "A positive shift is a higher binding energy than the reference's. The initial-state part is from the level's depth in the ground state, and the screening part is positive where the hole is screened less well than in the reference. Satellites, vibrations and surfaces are left out.", "The level's depth is from the crystal's own cell, and the screening part from two runs of the supercell with the same settings, with the hole and without. There the hole's atom is a species of its own, and the others may have softer PAW files.", "The reference was calculated at its measured structure.", "The remaining notes are on the crystal's structure and ground state.", "The gap of an oxide of Zn, Cd, In or tetravalent Sn in r²SCAN is often half the real one."], "caution": "The crystal's structure or ground state is in some doubt; see the notes after the results.", "values": {"binding_energy_from_the_valence_band_top_eV": 528.77, "binding_energy_shift_eV": -1.23, "initial_state_part_eV": -2.79, "screening_part_eV": 1.57, "binding_energy_from_the_valence_band_top_by_site_eV": {"O1": 528.61, "O2": 528.94}, "binding_energy_shift_by_site_eV": {"O1": -1.39, "O2": -1.06}, "initial_state_part_by_site_eV": {"O1": -3.03, "O2": -2.55}, "screening_part_by_site_eV": {"O1": 1.64, "O2": 1.49}, "counted_from": "the valence band's top", "reference_counted_from": "the Fermi level"}, "structure": {"cell": {"a": 5.797, "b": 8.96, "c": 6.419}, "sites": [["Zn", "4c", 0, 0.3383, 0.25], ["In", "4a", 0, 0, 0], ["Ga", "4c", 0, 0.6536, 0.25], ["O", "8f", 0, 0.2367, 0.5119], ["O", "8g", 0.2389, 0.5086, 0.25]], "relaxed_in": "r²SCAN", "starting_structure": "a calculated one from the Alexandria database"}, "ground_state": {"method": "r²SCAN", "program": "our DFT code", "energy_above_hull_meV_per_atom": 62, "magnetic_order": "none"}, "notes_on_the_results": {"notes": ["The remaining notes are on the crystal's structure and ground state.", "Another structure of this formula, one from the Materials Project in space group R3m, lies 40 meV per atom below the crystal."]}, "run_times": {"this_property": ["Our DFT code, r²SCAN DFPT permittivity and Born charges with their ground state (14 atoms, 128 k-points, further k-points of its own for the field's response): 38 s on 16 vCPUs (AMD EPYC).", "pydefect, image-charge correction: 2 s on 4 vCPUs (AMD EPYC).", "Its runs, timed or not, include those on its reference."]}}